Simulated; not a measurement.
{"formula": "VMoF6", "space_group": "R-3", "property": "band gap", "method": {"name": "HSE06, without phonons or spin–orbit coupling", "program": "dft", "known_error": "In our tests on 44 magnetic insulators of 3d metals, HSE06 missed the measured gap, mostly an edge of absorption, by 0.7 eV on average, and was usually too wide."}, "notes": ["The least direct gap is taken within one spin.", "HSE06's band edges were sought on its k-mesh, at points where the ground state's bands lie at or near their edges, and where its own levels pointed to a narrower gap. So a place that symmetry doesn't fix is usually taken from those bands, and is only rough.", "Excitations within a partly filled d shell can absorb light far below this gap.", "An atomic sphere holds only a third to three quarters of a 4d or 5d ion's spin.", "Coordinates of k are in the reciprocal axes of the conventional cell.", "The remaining notes are on the crystal's structure and ground state.", "The gap in r²SCAN+U may be too narrow, but a U on Mo or W can also open a gap in a crystal that is really a metal.", "r²SCAN+U can choose the wrong magnetic order, or give one to a crystal that really has none."], "values": {"band_gap_eV": 2.67, "gap_type": "indirect", "valence_top_at": "zone-boundary point k = (0, 0.5, 1)", "conduction_bottom_at": "zone-boundary point k = (0.5, 0, 0.5)", "least_direct_gap_eV": 2.76, "least_direct_gap_at": "near k = (0.46, −0.38, 1.19)", "sizes_of_the_largest_moments_within_atomic_spheres_μB": {"Mo": 1.76, "V": 1.58}}, "structure": {"cell": {"a": 5.121, "c": 13.947}, "sites": [["V", "3a", 0, 0, 0], ["Mo", "3b", 0, 0, 0.5], ["F", "18f", 0.0134, 0.3718, 0.748]], "relaxed_in": "r²SCAN+U (U = 1 eV on V and 2.7 eV on Mo)", "starting_structure": "a guess, made by putting other elements into another crystal's structure, and relaxing or resizing it with learned potentials"}, "ground_state": {"method": "r²SCAN+U", "program": "dft", "energy_above_hull_meV_per_atom": 0, "band_gap_eV": 1.61, "magnetic_order": "ferromagnetic"}, "notes_on_the_results": {"notes": ["Both edges belong to the majority spin."]}, "run_times": {"this_property": ["HSE06 single point with band energies (8 atoms, 4×4×4 k-mesh, bands at 2 k-points, spin-polarised): 18 s on 16 vCPUs (AMD EPYC)."]}}